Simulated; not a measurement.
{"formula": "SrGe2O5", "space_group": "Cmce", "property": "Raman spectrum", "method": {"name": "harmonic modes at Γ, from force constants, Born charges and Raman tensors by perturbation theory in r²SCAN, with Placzek's formula for a powder's areas at 532 nm and 300 K, off resonance", "program": "The DFT code, with our own scripts for the modes, their symmetries and their areas", "known_error": "In our tests on 40 insulators, half of 110 measured Raman lines were met within 1.4%, and nine in ten within 7%; the line of largest area was the one that is measured strongest in 8 of 10 crystals (whose spectra we took from memory), and no efficiency was set against a measured one."}, "notes": ["Strongest means of largest area. Widths aren't calculated, and a narrow line may stand taller.", "Only a few kinds of bond are examined in naming a mode's motion, so it may also stretch others.", "The remaining notes are on the crystal's structure and ground state.", "The gap in r²SCAN is typically 20 to 30% too narrow, by our tests."], "caution": "Some of these results are doubtful; see the notes after them.", "structure": {"cell": {"a": 5.463, "b": 9.726, "c": 13.768}, "sites": [["Sr", "8f", 0, 0.162, 0.0833], ["Ge", "8f", 0, 0.0052, 0.6365], ["Ge", "8f", 0, 0.1735, 0.8214], ["O", "8e", 0.25, 0.2501, 0.25], ["O", "8f", 0, 0.0046, 0.7623], ["O", "8f", 0, 0.1672, 0.4059], ["O", "16g", 0.2419, 0.0935, 0.9126]], "relaxed_in": "r²SCAN", "starting_structure": "a calculated one from the Open Quantum Materials Database"}, "values": {"lines_allowed_by_symmetry": 48, "strongest_line_cm-1": 570, "strongest_line_percent_of_area": 32, "strongest_line_efficiency_1e-9_per_cm_per_sr": 110, "total_efficiency_1e-9_per_cm_per_sr": 340, "lines": [{"frequency_cm-1": 47, "symmetry": "Ag", "area_percent_of_strongest": null, "kinetic_energy_and_motion": "Ge 53%, O 26%, Sr 21%"}, {"frequency_cm-1": 51, "symmetry": "B1g", "area_percent_of_strongest": "<1", "kinetic_energy_and_motion": "Ge 50%, O 32%, Sr 18%"}, {"frequency_cm-1": 59, "symmetry": "B1g", "area_percent_of_strongest": 2, "kinetic_energy_and_motion": "O 83%"}, {"frequency_cm-1": 96, "symmetry": "B3g", "area_percent_of_strongest": "<1", "kinetic_energy_and_motion": "Sr 67%, Ge 21%"}, {"frequency_cm-1": 101, "symmetry": "B3g", "area_percent_of_strongest": "<1", "kinetic_energy_and_motion": "Ge 49%, Sr 31%, O 20%"}, {"frequency_cm-1": 101, "symmetry": "Ag", "area_percent_of_strongest": 18, "kinetic_energy_and_motion": "Sr 96%"}, {"frequency_cm-1": 106, "symmetry": "B2g", "area_percent_of_strongest": 2, "kinetic_energy_and_motion": "Sr 59%, Ge 31%"}, {"frequency_cm-1": 117, "symmetry": "B3g", "area_percent_of_strongest": "<1", "kinetic_energy_and_motion": "Ge 45%, Sr 41%"}, {"frequency_cm-1": 139, "symmetry": "B3g", "area_percent_of_strongest": 2, "kinetic_energy_and_motion": "Sr 57%, Ge 25%, O 18%"}, {"frequency_cm-1": 140, "symmetry": "Ag", "area_percent_of_strongest": "<1", "kinetic_energy_and_motion": "Sr 77%"}, {"frequency_cm-1": 146, "symmetry": "B1g", "area_percent_of_strongest": "<1", "kinetic_energy_and_motion": "Sr 70%, O 22%"}, {"frequency_cm-1": 156, "symmetry": "B2g", "area_percent_of_strongest": 3, "kinetic_energy_and_motion": "O 65%, Sr 19%, Ge 16%"}, {"frequency_cm-1": 177, "symmetry": "B2g", "area_percent_of_strongest": 1, "kinetic_energy_and_motion": "O 53%, Ge 26%, Sr 21%"}, {"frequency_cm-1": 184, "symmetry": "B1g", "area_percent_of_strongest": 1, "kinetic_energy_and_motion": "O 84%"}, {"frequency_cm-1": 189, "symmetry": "Ag", "area_percent_of_strongest": 10, "kinetic_energy_and_motion": "Ge 76%, O 22%"}, {"frequency_cm-1": 246, "symmetry": "B3g", "area_percent_of_strongest": 3, "kinetic_energy_and_motion": "Ge 59%, O 38%"}, {"frequency_cm-1": 248, "symmetry": "Ag", "area_percent_of_strongest": 6, "kinetic_energy_and_motion": "Ge 67%, O 32%"}, {"frequency_cm-1": 251, "symmetry": "B3g", "area_percent_of_strongest": "<1", "kinetic_energy_and_motion": "Ge 80%, O 19%"}, {"frequency_cm-1": 251, "symmetry": "B1g", "area_percent_of_strongest": "<1", "kinetic_energy_and_motion": "O 55%, Ge 45%"}, {"frequency_cm-1": 277, "symmetry": "B1g", "area_percent_of_strongest": 5, "kinetic_energy_and_motion": "O 65%, Ge 35%"}, {"frequency_cm-1": 294, "symmetry": "B2g", "area_percent_of_strongest": "<1", "kinetic_energy_and_motion": "Ge 54%, O 46%"}, {"frequency_cm-1": 295, "symmetry": "Ag", "area_percent_of_strongest": 26, "kinetic_energy_and_motion": "Ge 65%, O 34%"}, {"frequency_cm-1": 325, "symmetry": "B3g", "area_percent_of_strongest": "<1", "kinetic_energy_and_motion": "O 70%, Ge 29%"}, {"frequency_cm-1": 336, "symmetry": "B2g", "area_percent_of_strongest": "<1", "kinetic_energy_and_motion": "O 88%"}, {"frequency_cm-1": 357, "symmetry": "B1g", "area_percent_of_strongest": 1, "kinetic_energy_and_motion": "O 86%"}, {"frequency_cm-1": 357, "symmetry": "Ag", "area_percent_of_strongest": 21, "kinetic_energy_and_motion": "O 76%, Ge 23%"}, {"frequency_cm-1": 373, "symmetry": "B2g", "area_percent_of_strongest": "<1", "kinetic_energy_and_motion": "O 87%"}, {"frequency_cm-1": 406, "symmetry": "Ag", "area_percent_of_strongest": 2, "kinetic_energy_and_motion": "O 86%; stretches Ge–O"}, {"frequency_cm-1": 411, "symmetry": "B3g", "area_percent_of_strongest": "<1", "kinetic_energy_and_motion": "O 97%; stretches Ge–O"}, {"frequency_cm-1": 411, "symmetry": "B1g", "area_percent_of_strongest": "<1", "kinetic_energy_and_motion": "O 96%; stretches Ge–O"}, {"frequency_cm-1": 423, "symmetry": "B3g", "area_percent_of_strongest": 2, "kinetic_energy_and_motion": "O 81%, Ge 19%"}, {"frequency_cm-1": 439, "symmetry": "B2g", "area_percent_of_strongest": 1, "kinetic_energy_and_motion": "O 72%, Ge 28%"}, {"frequency_cm-1": 489, "symmetry": "Ag", "area_percent_of_strongest": "<1", "kinetic_energy_and_motion": "O 71%, Ge 29%"}, {"frequency_cm-1": 521, "symmetry": "B2g", "area_percent_of_strongest": 1, "kinetic_energy_and_motion": "O 97%"}, {"frequency_cm-1": 551, "symmetry": "B3g", "area_percent_of_strongest": "<1", "kinetic_energy_and_motion": "O 82%, Ge 18%; stretches Ge–O"}, {"frequency_cm-1": 570, "symmetry": "Ag", "area_percent_of_strongest": 100, "kinetic_energy_and_motion": "O 92%; stretches Ge–O"}, {"frequency_cm-1": 590, "symmetry": "B3g", "area_percent_of_strongest": "<1", "kinetic_energy_and_motion": "O 85%; stretches Ge–O"}, {"frequency_cm-1": 617, "symmetry": "Ag", "area_percent_of_strongest": 8, "kinetic_energy_and_motion": "O 83%, Ge 17%; stretches Ge–O"}, {"frequency_cm-1": 619, "symmetry": "B1g", "area_percent_of_strongest": 8, "kinetic_energy_and_motion": "O 82%, Ge 18%; stretches Ge–O"}, {"frequency_cm-1": 625, "symmetry": "B2g", "area_percent_of_strongest": 3, "kinetic_energy_and_motion": "O 82%, Ge 18%; stretches Ge–O"}, {"frequency_cm-1": 647, "symmetry": "B3g", "area_percent_of_strongest": 2, "kinetic_energy_and_motion": "O 83%, Ge 17%; stretches Ge–O"}, {"frequency_cm-1": 651, "symmetry": "Ag", "area_percent_of_strongest": 18, "kinetic_energy_and_motion": "O 83%, Ge 17%; stretches Ge–O"}, {"frequency_cm-1": 661, "symmetry": "B1g", "area_percent_of_strongest": 3, "kinetic_energy_and_motion": "O 94%; stretches Ge–O"}, {"frequency_cm-1": 742, "symmetry": "B3g", "area_percent_of_strongest": "<1", "kinetic_energy_and_motion": "O 94%; stretches Ge–O"}, {"frequency_cm-1": 760, "symmetry": "Ag", "area_percent_of_strongest": 43, "kinetic_energy_and_motion": "O 91%; stretches Ge–O"}, {"frequency_cm-1": 786, "symmetry": "B3g", "area_percent_of_strongest": "<1", "kinetic_energy_and_motion": "O 99%; stretches Ge–O"}, {"frequency_cm-1": 811, "symmetry": "Ag", "area_percent_of_strongest": 13, "kinetic_energy_and_motion": "O 94%; stretches Ge–O"}, {"frequency_cm-1": 897, "symmetry": "B3g", "area_percent_of_strongest": "<1", "kinetic_energy_and_motion": "O 86%; stretches Ge–O"}], "optical_modes_by_where_symmetry_allows_them": {"Raman": "14Ag + 10B1g + 9B2g + 15B3g", "infrared": "14B1u + 13B2u + 9B3u", "neither Raman nor infrared": "9Au"}, "mean_electronic_permittivity": 3.62}, "ground_state": {"method": "r²SCAN", "program": "dft", "energy_above_hull_meV_per_atom": 19, "magnetic_order": "none"}, "notes_on_the_results": {"notes": ["Its lines under 50 cm⁻¹ aren't counted among the strongest, in the shares or in the efficiencies. They lie close to the laser's own line, and their areas go nearly as the inverse square of an unsure frequency. As calculated, and in percent of the strongest line above 50 cm⁻¹, the area is 4 at 47 cm⁻¹.", "In the vibration at 570 cm⁻¹, with the largest move of an atom taken as 0.1 Å, the first-order changes of length include 0.00 to +0.10 Å for Ge–O (1.73 to 1.98 Å long, and changing most at 1.98) and −0.10 to 0.00 Å for Sr–O (2.67 to 2.95 Å long, and changing most at 2.67).", "For the three strongest lines above 50 cm⁻¹, the sites with at least 15% of the kinetic energy are: O4 (43%), O2 (22%) and O3 (16%) in the Ag line at 570 cm⁻¹; O4 (47%) and O3 (35%) in the Ag line at 760 cm⁻¹; Ge2 (61%) and O4 (21%) in the Ag line at 295 cm⁻¹. An element's sites are numbered in the structure's order.", "With a least direct gap of only 2.97 eV in r²SCAN, the Raman strengths are rough, and in our test a gap of 1.2 eV gave ZnO the wrong strongest line. They grow fast as a gap narrows, so any error in the gap shows in them, and a laser of 2.33 eV that is near the real gap, or above it, gives other strengths, by resonance.", "A separate calculation of its harmonic spectrum, by frozen waves, found no imaginary mode at its own wavevectors.", "The remaining notes are on the crystal's structure and ground state.", "Another structure of this formula, one built by analogy in space group P-1, lies 9 meV per atom below the crystal."]}, "run_times": {"this_property": ["r²SCAN DFPT Γ-point phonons, permittivity and Born charges with their ground state (32 atoms, 50 k-points, further k-points of its own for the field's response): 2.7 min on 16 vCPUs (AMD EPYC).", "r²SCAN DFPT Raman tensors and χ⁽²⁾ with their ground state (32 atoms, 50 k-points, further k-points of its own for the field's response): 7.5 min on 16 vCPUs (Intel Xeon).", "Together these used 2.7 vCPU-hours."]}}